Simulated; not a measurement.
{"subject": "a clean grain boundary", "material": "ZrO2 (monoclinic)", "boundary": "(111) twin boundary", "method": "Plane-wave PAW DFT in our DFT code, at 0 K, without vibrations or spin–orbit coupling. The cell is a periodic bicrystal of 132 atoms, with two equivalent boundaries about 16 Å apart. r²SCAN relaxed its atoms (to 0.01 eV/Å, from a shaken start in place of the program's test for saddles) and its third vector, with the other two held at r²SCAN's bulk lattice. The boundary's energy is the bicrystal's excess over the perfect crystal, on the same k-points in the plane. The work of separation is the energy to part one boundary into two faces in the same repeat, so it has no plastic work and no larger reconstruction. The faces are as the cut leaves them, and may keep part of the boundary. r²SCAN relaxed the faces on a coarser mesh, and their energy is on the bicrystal's. The values in HSE06 and PBEsol are single points on r²SCAN's structures, scaled evenly to each method's own bulk volume. The bicrystal's mesh has 8 k-points (7 in HSE06), a Gaussian smearing of 0.01 eV is extrapolated to none, and the smooth cutoff's middle is 540 eV in r²SCAN, 510 eV in HSE06 and 510 eV in PBEsol. The search for lower electronic states was on for these energies.", "search": "Potentials only proposed the structures. 7,470 trials, many with annealing, varied the grains' slide and the boundary's number of atoms, in one coincidence cell alone, at the crystal's own composition. Most ran on the learned potential NEP89, and the learned potential PET-MAD ranked the best. The first two searches, which were independent, ended on the same energy. r²SCAN relaxed 3 candidates, and this is the lowest that ended soundly, or the simplest within 0.003 J/m² plus 0.7% of it. The cut is the weakest that the potential found among 63 flat and wavy ones.", "lab_check": "Too few measurements could be compared to pass or fail our energies of oxides' boundaries. The mean error of r²SCAN was 0.83 J/m² for 2 loosely measured polycrystals, MgO and Al₂O₃ (45% of their size). Two or three ordered boundaries stood for each.", "our_tests": "These are of samples from all our crystals. Of 62 boundaries searched again, about three times as long and from other seeds, 4 fell by 3 to 5% in energy and no other by over 1%. In 30, grains 1.7 times as thick changed the energy by 1.3% on average (at most 6.5%), and the excess volume by 0.03 Å (10% of its mean). Relaxing 13 again, with no symmetry and the program's own tolerances and test for saddles, left 12 within 0.5%, while one grain of the other transformed. On six, VASP's r²SCAN was within 3% of our DFT code's in the work of separation, and in the energy within 4%, or 0.003 J/m² for a twin of 0.02.", "doubts": ["Its work of separation is an upper bound, as a larger repeat or a further search may find a weaker cut."], "geometry": {"relation": "The upper grain is the lower one turned by 180° about the boundary's normal.", "disorientation_deg": 114, "lower_grain's_directions": {"x": "[1-10]"}, "r²SCAN_lattice_constants_A": [5.153, 5.225, 5.33], "r²SCAN_beta_deg": 99.4, "space_group": "P2₁/c", "in_series": ["twins by 180° about the boundary's normal"]}, "boundary_energy_J_m2": {"r²SCAN": 0.974, "HSE06": 0.998, "PBEsol": 0.941}, "work_of_separation_J_m2": {"r²SCAN": 1.72, "HSE06": 1.49, "PBEsol": 1.6}, "agreement": "The methods agree on the sign of the boundary's energy, and span 6% of r²SCAN's value. The methods agree on the sign of the work of separation, and span 13% of r²SCAN's value.", "r²SCAN_plain_faces": {"about": "r²SCAN relaxed the perfect crystal's slab, 14 Å thick or more and in its smallest repeat, at the flat cut on this plane that the potential found weakest. Where the grains' planes differ, it's the mean of their two slabs. Those faces may be polar, and then lie far above the reconstructed ones that a real crystal would have. The work to those faces is the work of that cleaving less the boundary's energy.", "work_of_cleaving_the_perfect_crystal_J_m2": 2.7, "work_of_separation_to_those_faces_J_m2": 1.72}, "r²SCAN_form": {"about": "A bond joins unlike atoms within 2.83 Å, so any between like atoms go uncounted. An atom is disturbed if its nearest shells, of twelve or more atoms, lie, as a root mean square, over a tenth of the shortest bond from their places in either grain. A hole's radius is the distance from its middle to the nearest nucleus. Counts are for one boundary.", "excess_volume_A3_per_A2": 0.11, "repeat_in_coincidence_cells": 1, "repeat's_area_A2": 49.8, "the_boundary's_plane_is": "no mirror or glide plane", "disturbed_atoms_per_nm2": 44.2, "net_bonds_missing_per_nm2": 2.0, "bonds_cut_in_separation_per_nm2": 14.1, "shortest_distances_A": {"bicrystal": {"O–O": 2.43, "O–Zr": 1.97, "Zr–Zr": 3.28}, "bulk": {"O–O": 2.55, "O–Zr": 2.05, "Zr–Zr": 3.35}}, "roomiest_hole's_radius_A": {"bicrystal": 2.2, "bulk": 2.04}}, "r²SCAN_sites": {"about": "The 12 most disturbed of the boundary's unlike sites, and then the bulk's. The bulk's charges and moments are each element's mean.", "columns": ["element", "height_over_the_boundary_A", "in_each_repeat", "bonds", "shortest_bond_A", "mean_bond_A", "voronoi_volume_A3", "bader_charge_e"], "rows": [["O", -0.16, 1, 3, 2.14, 2.18, 15.0, -1.35], ["Zr", -0.97, 1, 7, 2.07, 2.18, 9.8, 2.68], ["O", -0.19, 1, 4, 2.15, 2.24, 11.4, -1.36], ["Zr", -1.1, 1, 7, 2.04, 2.18, 9.7, 2.68], ["O", 0.83, 1, 3, 2.06, 2.15, 15.1, -1.34], ["O", -1.02, 1, 3, 2.1, 2.12, 12.3, -1.32], ["O", 0.88, 1, 3, 1.97, 2.08, 12.5, -1.3], ["O", 1.08, 1, 4, 2.1, 2.31, 14.1, -1.37], ["O", 0.96, 1, 4, 2.16, 2.2, 11.9, -1.36], ["O", 0.21, 1, 3, 2.06, 2.12, 12.9, -1.31], ["Zr", 1.79, 1, 6, 2.02, 2.12, 10.2, 2.68], ["Zr", -1.11, 1, 7, 2.04, 2.17, 9.6, 2.68], ["Zr", "bulk", null, 7, 2.05, 2.16, 9.4, 2.69], ["O", "bulk", null, 4, 2.15, 2.21, 12.5, -1.34], ["O", "bulk", null, 3, 2.05, 2.09, 13.5, -1.34]]}, "band_edges_eV": {"about": "The bicrystal's levels are of its sampled k-points alone, which can miss their extremes by tenths of an eV, and a level within about 0.05 eV of an edge can't be told from it. The grains' edges are the perfect crystal's, aligned by the potentials at the atoms in their middles, and where the grains differ, the edge nearer to midgap is taken, and their offset alone narrows the cell's gap. A level beyond its edge, or a gap wider than the crystal's, comes from that sampling or the thin grains, and means only that no level was found in the gap there.", "r²SCAN": {"gap": 3.82, "the_perfect_crystal's_gap": 4.15, "highest_filled_level_over_the_valence_edge": 0.22, "lowest_empty_level_over_the_conduction_edge": 0.09, "upper_grain's_edges_over_the_lower's": -0.19}, "HSE06": {"gap": 4.93, "the_perfect_crystal's_gap": 5.29, "highest_filled_level_over_the_valence_edge": 0.2, "lowest_empty_level_over_the_conduction_edge": 0.06, "upper_grain's_edges_over_the_lower's": -0.21}, "PBEsol": {"gap": 3.36, "the_perfect_crystal's_gap": 3.59, "highest_filled_level_over_the_valence_edge": 0.19, "lowest_empty_level_over_the_conduction_edge": 0.14, "upper_grain's_edges_over_the_lower's": -0.18}}, "r²SCAN_other_forms": [{"repeat_in_coincidence_cells": 1, "boundary_energy_J_m2": 1.012, "excess_volume_A3_per_A2": -0.01}, {"repeat_in_coincidence_cells": 1, "boundary_energy_J_m2": 1.107, "excess_volume_A3_per_A2": 0.06}], "r²SCAN_structure": {"about": "The relaxed bicrystal, in Cartesian Å. One boundary lies at z = 15.75, and the other at about -1.", "cell": [[7.339, 0.0, 0.0], [-3.109, 6.786, 0.0], [0.263, 3.852, 31.495]], "atoms": ["Zr -1.41 6.22 0.26", "O 3.61 0.45 0.32", "Zr 1.97 5.73 0.39", "Zr -0.07 3.05 0.40", "Zr 3.31 2.51 0.58", "O 5.33 2.68 0.92", "O 1.29 1.52 0.97", "O 0.19 4.91 1.40", "O 2.98 4.29 1.66", "O 2.63 6.83 1.98", "O -1.95 6.06 2.33", "O 3.37 1.79 2.61", "O -0.11 2.72 2.74", "Zr 5.37 1.77 3.09", "Zr 1.44 1.28 3.18", "Zr 3.50 5.33 3.32", "Zr -0.42 4.85 3.43", "O 5.02 3.88 3.78", "O 1.57 4.99 3.97", "O 6.90 0.53 4.19", "O -0.67 6.64 4.44", "O 1.86 2.33 4.91", "O 4.77 1.62 5.14", "O -0.36 4.01 5.41", "O 3.55 5.04 5.58", "Zr 1.64 4.08 5.94", "Zr 5.07 3.59 6.02", "Zr 2.87 0.88 6.17", "Zr 3.20 7.18 6.25", "O 1.30 6.21 6.63", "O -2.14 7.25 6.80", "O 3.19 2.84 7.03", "O 6.06 2.15 7.29", "O 5.51 4.63 7.75", "O 1.04 3.94 8.01", "O 3.26 6.32 8.24", "O -0.18 7.36 8.41", "Zr -2.08 6.39 8.79", "Zr 1.36 5.91 8.87", "Zr -0.84 3.20 9.02", "Zr 2.59 2.70 9.10", "O 0.68 1.74 9.46", "O 4.59 2.77 9.63", "O -0.54 5.17 9.89", "O 2.37 4.46 10.13", "O 1.79 6.93 10.60", "O 4.67 6.26 10.85", "O 2.66 1.80 11.07", "O 6.55 2.91 11.26", "Zr 4.65 1.93 11.61", "Zr 0.73 1.46 11.71", "Zr 2.79 5.50 11.86", "Zr -1.14 5.02 11.95", "O 4.34 4.06 12.30", "O 0.86 4.99 12.43", "O 3.07 7.51 12.71", "O -1.50 6.74 13.06", "O 1.25 2.50 13.38", "O 4.04 1.87 13.64", "O 2.94 5.26 14.07", "O 6.24 4.11 14.12", "Zr 0.92 4.28 14.45", "Zr 4.30 3.74 14.64", "Zr -0.85 7.84 14.65", "O 0.62 6.34 14.72", "Zr 2.53 7.35 14.78", "O 2.42 3.21 15.56", "O 4.45 7.95 15.59", "O 4.76 2.02 15.96", "O 4.52 4.67 16.58", "O 2.37 6.39 16.63", "O -0.73 7.18 16.71", "O 0.45 3.98 16.83", "Zr 2.46 4.59 17.43", "Zr -1.09 5.22 17.54", "Zr -2.34 8.40 17.60", "Zr 1.17 7.85 17.72", "O 2.72 2.53 18.15", "O 3.06 8.42 18.28", "O 0.80 5.92 18.59", "O 5.18 6.66 18.72", "O 5.82 4.20 19.22", "O 2.99 4.82 19.46", "O 0.74 2.54 19.67", "O 1.11 8.21 19.92", "Zr 3.01 9.21 20.25", "Zr 2.65 2.86 20.34", "Zr 4.84 5.62 20.50", "Zr 1.41 6.07 20.59", "O 3.32 7.06 20.95", "O -0.59 6.02 21.12", "O 4.55 3.64 21.35", "O 1.68 4.32 21.61", "O -0.91 8.62 22.07", "O 3.58 9.32 22.33", "O 1.34 6.95 22.58", "O 4.78 5.90 22.75", "Zr -0.65 6.87 23.12", "Zr 3.26 7.36 23.19", "Zr 1.23 3.28 23.35", "Zr 5.14 3.77 23.41", "O -0.29 4.74 23.78", "O 3.15 3.69 23.96", "O 5.14 8.10 24.21", "O 2.29 8.81 24.46", "O 2.81 6.32 24.92", "O -0.06 6.99 25.18", "O 5.09 4.61 25.41", "O 1.17 3.58 25.59", "Zr 3.09 4.57 25.94", "Zr -0.34 5.02 26.03", "Zr 1.84 7.78 26.19", "Zr -1.63 8.22 26.28", "O 0.28 9.21 26.62", "O 3.75 8.10 26.86", "O 1.51 5.81 27.08", "O 6.01 6.44 27.31", "O 6.65 3.98 27.81", "O 3.70 4.72 27.95", "O -1.68 9.00 28.26", "O 1.77 8.11 28.39", "Zr 0.22 9.57 28.81", "Zr 3.72 9.02 28.94", "Zr 5.58 5.42 29.00", "Zr 2.03 6.05 29.11", "O 4.04 6.66 29.71", "O 2.11 10.24 29.82", "O 2.12 4.25 29.90", "O -0.02 5.97 29.95", "O -0.27 8.62 30.58", "O 4.28 9.48 30.95", "O 2.07 7.42 30.98"]}, "run_times": ["search for the boundary's low forms, on the learned potential NEP89 (in LAMMPS) and the learned potential PET-MAD, 4 runs: 1,428 to 1,881 s each on 16 vCPUs (Intel Xeon).", "r²SCAN relaxation of the bulk, in our DFT code (12 atoms): 24 s on 16 vCPUs (AMD EPYC).", "r²SCAN relaxation of one form of the boundary, with single points of it and of the perfect crystal, in our DFT code, 3 runs (132 to 144 atoms): 131 to 358 s each on 16 vCPUs (AMD EPYC, Intel Xeon).", "r²SCAN single points of the bicrystal and the perfect crystal, in our DFT code, 3 runs (132 to 144 atoms): 314 to 421 s each on 16 vCPUs (Intel Xeon).", "search for the weakest cut, on the learned potential PET-MAD (132 atoms): 239 s on 16 vCPUs (AMD EPYC).", "r²SCAN relaxation and single point of the cleaved cell, in our DFT code, 2 runs (60 to 132 atoms): 100 to 583 s each on 16 vCPUs (Intel Xeon).", "HSE06 relaxation of the bulk, in our DFT code (12 atoms): 101 s on 16 vCPUs (AMD EPYC).", "HSE06 single points of the bicrystal and the perfect crystal, in our DFT code (132 atoms): 79 s on one H100.", "HSE06 single point of the cleaved cell, in our DFT code (132 atoms): 72 s on one H100.", "PBEsol relaxation of the bulk, in our DFT code (12 atoms): 20 s on 16 vCPUs (AMD EPYC).", "PBEsol single points of the bicrystal and the perfect crystal, in our DFT code (132 atoms): 123 s on 16 vCPUs (Intel Xeon).", "PBEsol single point of the cleaved cell, in our DFT code (132 atoms): 451 s on 16 vCPUs (Intel Xeon).", "search for the perfect crystal's weakest flat cut, on the learned potential PET-MAD (60 atoms): 109 s on 8 vCPUs (Intel Xeon)."]}